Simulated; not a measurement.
{"formula": "AgTi3Se6", "space_group": "R-3", "property": "relaxed structure and formation energy", "method": {"name": "r²SCAN", "program": "dft", "known_error": "On compounds other than oxides and halides in our tests, it missed measured formation enthalpies by 0.06 eV per atom and volumes by 1.6% on average. Its competing phases and elements may have used any of our builds. Put on one zero, their energies agreed within 0.13 meV per atom in nine of ten, but about one magnetic run in fifty ended in another state."}, "notes": ["A learned potential took the relaxation's first steps, and DFT finished it. No distortion of lower symmetry was looked for, except any that an order of spins or orbitals brings, so the crystal may be unstable against one.", "The hull is built from a list of measured and predicted phases of these elements, in the same method. Most of those were relaxed by a learned potential and then loosely by DFT, which in a few left the potential's cell as it was.", "In our tests the cohesive energies of 22 transition metals missed by 0.4 eV per atom on average, and a compound carries its elements' errors in proportion.", "The states at the Fermi level are averaged over about 0.1 eV.", "A label such as Ti1 counts that element's sites, in the structure's order.", "The formation energy is relative to fcc Ag, ω-Ti (lower in r²SCAN than its usual form) and trigonal Se.", "Our list of phases has no other structure of this formula, so none was compared.", "This is the lowest state found from eight collinear starts."], "caution": "Some of these results are doubtful; see the notes after them.", "values": {"formation_energy_eV_per_atom": -1.147, "energy_above_hull_meV_per_atom": 21, "cohesive_energy_eV_per_atom": 4.36, "band_gap_eV": 0.0, "states_at_fermi_level_per_eV_per_atom": 0.45, "unenhanced_sommerfeld_coefficient_mJ_per_K2_per_mol_of_atoms": 1.07, "density_g_per_cm3": 5.4, "volume_Å3_per_atom": 22.32, "magnetic_order": "none", "kind_of_order_is_decided_in_this_method": false, "dimensions_of_bonding": 3, "is_polar": false, "nearest_neighbours_Å": {"Ti–Se": 2.56, "Ag–Se": 2.78}, "neighbours": {"Ag": "6 Se at 2.78 Å and 2 Ti at 3.30 Å [AgSe₆ octahedron, angles 83 to 97°]", "Ti1": "6 Se at 2.56 Å [TiSe₆ octahedron]", "Ti2": "6 Se (3 at 2.57 and 3 at 2.59 Å) and 1 Ag at 3.30 Å [TiSe₆ octahedron]", "Se": "3 Ti (1 at 2.56, 1 at 2.57 and 1 at 2.59 Å) and 1 Ag at 2.78 Å"}, "shortest_distances_of_other_pairs_Å": {"Ti–Ti": 3.6}, "lowest_mixture_of_other_formulas": [{"formula": "TiSe2", "space_group": "P-3m1", "share_of_atoms": 0.9, "formation_energy_eV_per_atom": -1.297, "structure_is_from": "the Materials Project"}, {"formula": "Ag", "share_of_atoms": 0.1}], "energy_above_that_mixture_meV_per_atom": 21}, "structure": {"cell": {"a": 6.228, "c": 19.935}, "sites": [["Ag", "3a", 0, 0, 0], ["Ti", "3b", 0, 0, 0.5], ["Ti", "6c", 0, 0, 0.1654], ["Se", "18f", 0.001, 0.3406, 0.9095]], "relaxed_in": "r²SCAN", "before_relaxation": {"source": "a calculated one from the Open Quantum Materials Database", "space_group": "R-3", "cell": {"a": 6.195, "c": 20.133}, "sites": [["Ag", "3a", 0, 0, 0], ["Ti", "3b", 0, 0, 0.5], ["Ti", "6c", 0, 0, 0.164], ["Se", "18f", 0.002, 0.3438, 0.9098]]}}, "notes_on_the_results": {"notes": ["Through its 6 Se, Ag shares faces with 2 Ti, and corners with 12 Ti. Through its 6 Se, Ti1 shares edges with 6 Ti, and corners with 6 Ag. Through its 6 Se, Ti2 shares a face with 1 Ag, edges with 6 Ti, and corners with 3 Ag.", "The relaxed crystal is itself among the listed phases, one from OQMD.", "The magnetic order is undecided, since the lowest states are too close to rank with confidence. One of them has a net moment of 0.4 μB per formula unit, and the values are for another."]}, "run_times": {"relaxation_and_ground_state": ["The learned potential PET-MAD, first guess at the structure, which DFT may not use (10 atoms): 24 s on 4 vCPUs (AMD EPYC).", "r²SCAN single point, 3 runs (10 atoms): from 9 s (196 k-points, light settings) to 13 s (50 k-points, spin-polarised) on 4 vCPUs (AMD EPYC), summing to 34 s.", "r²SCAN single point, 9 runs: from 8 s (10 atoms, 196 k-points, spin-polarised, light settings) to 45 s (20 atoms, 100 k-points, spin-polarised, light settings) on 16 vCPUs (AMD EPYC), summing to 2.3 min.", "r²SCAN relaxation, 2 runs (10 atoms, 196 k-points, spin-polarised, 5 steps): 17 to 18 s each on 16 vCPUs (AMD EPYC).", "r²SCAN single point with band energies (10 atoms, 200 k-points, bands at 246 k-points): 14 s on 16 vCPUs (AMD EPYC).", "Together these used 53 vCPU-minutes."]}}